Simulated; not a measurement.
{"formula": "Ni3MnCr2(PO4)6", "space_group": "R3", "property": "electric field gradients and quadrupole couplings", "method": {"name": "r²SCAN+U (U = 2.4 eV on Ni, 1.7 eV on Mn and 1 eV on Cr)", "program": "our DFT code", "known_error": "In our tests on 74 crystals, none a known magnet or with a U, 83 quadrupole couplings lay typically 10% from the measured ones, but small ones can be far off, and in four salts with nearly degenerate d orbitals Fe's Mössbauer splittings were mostly 1.6 to 3 times too large."}, "notes": ["The gradients are for atoms at rest. Vzz is the tensor's principal value of largest size. A coupling is the size of eQVzz/h, for the isotope's tabulated quadrupole moment Q (Stone, IAEA, INDC(NDS)-0833, 2021). A site's number counts its element's sites in the structure's order.", "The gradients are those of the magnetic state, whose order, uneven filling of the orbitals or slight distortion can give a site a gradient or an asymmetry that the structure's symmetry forbids. Where it makes a site's atoms differ, the largest is given. An NQR line leaves out the hyperfine field of that order, which would split it.", "The remaining notes are on the crystal's structure and ground state.", "In our tests on oxides, the gap in r²SCAN with a U missed measured ones by 0.5 eV on average, and was about as often too wide as too narrow.", "r²SCAN+U can choose the wrong magnetic order, or give one to a crystal that really has none."], "caution": "Some of these results are doubtful; see the notes after them.", "values": {"sites": {"Ni1": {"Vzz_1e21_V_per_m2": -0.33, "asymmetry": 0.0, "isotope": "61Ni", "quadrupole_coupling_size_MHz": 1.29, "highest_NQR_line_MHz": 0.643}, "Ni2": {"Vzz_1e21_V_per_m2": -0.57, "asymmetry": 0.0, "isotope": "61Ni", "quadrupole_coupling_size_MHz": 2.24, "highest_NQR_line_MHz": 1.12}, "Ni3": {"Vzz_1e21_V_per_m2": 0.38, "asymmetry": 0.0, "isotope": "61Ni", "quadrupole_coupling_size_MHz": 1.48, "highest_NQR_line_MHz": 0.741}, "Mn": {"Vzz_1e21_V_per_m2": 1.25, "asymmetry": 0.0, "Vzz_axis": "along c", "isotope": "55Mn", "quadrupole_coupling_size_MHz": 9.96, "highest_NQR_line_MHz": 2.99}, "Cr1": {"Vzz_1e21_V_per_m2": -1.17, "asymmetry": 0.0, "isotope": "53Cr", "quadrupole_coupling_size_MHz": 4.23, "highest_NQR_line_MHz": 2.12}, "Cr2": {"Vzz_1e21_V_per_m2": -1.19, "asymmetry": 0.0, "isotope": "53Cr", "quadrupole_coupling_size_MHz": 4.33, "highest_NQR_line_MHz": 2.17}, "P1": {"Vzz_1e21_V_per_m2": 4.03, "asymmetry": 0.66}, "P2": {"Vzz_1e21_V_per_m2": 2.01, "asymmetry": 0.83}, "O1": {"Vzz_1e21_V_per_m2": 12.6, "asymmetry": 0.2, "isotope": "17O", "quadrupole_coupling_size_MHz": 7.78, "highest_NQR_line_MHz": 2.32}, "O2": {"Vzz_1e21_V_per_m2": -9.88, "asymmetry": 0.94, "isotope": "17O", "quadrupole_coupling_size_MHz": 6.12, "highest_NQR_line_MHz": 1.63}, "O3": {"Vzz_1e21_V_per_m2": 8.78, "asymmetry": 0.65, "isotope": "17O", "quadrupole_coupling_size_MHz": 5.44, "highest_NQR_line_MHz": 1.53}, "O4": {"Vzz_1e21_V_per_m2": -11.7, "asymmetry": 0.63, "isotope": "17O", "quadrupole_coupling_size_MHz": 7.27, "highest_NQR_line_MHz": 2.04}, "O5": {"Vzz_1e21_V_per_m2": 8.96, "asymmetry": 0.34, "isotope": "17O", "quadrupole_coupling_size_MHz": 5.54, "highest_NQR_line_MHz": 1.63}, "O6": {"Vzz_1e21_V_per_m2": 9.66, "asymmetry": 0.93, "isotope": "17O", "quadrupole_coupling_size_MHz": 5.98, "highest_NQR_line_MHz": 1.6}, "O7": {"Vzz_1e21_V_per_m2": 10.3, "asymmetry": 0.63, "isotope": "17O", "quadrupole_coupling_size_MHz": 6.4, "highest_NQR_line_MHz": 1.8}, "O8": {"Vzz_1e21_V_per_m2": 11.0, "asymmetry": 0.47, "isotope": "17O", "quadrupole_coupling_size_MHz": 6.82, "highest_NQR_line_MHz": 1.97}}}, "structure": {"cell": {"a": 8.467, "c": 19.877}, "sites": [["Ni", "3a", 0, 0, 0], ["Ni", "3a", 0, 0, 0.2193], ["Ni", "3a", 0, 0, 0.5037], ["Mn", "3a", 0, 0, 0.7179], ["Cr", "3a", 0, 0, 0.3622], ["Cr", "3a", 0, 0, 0.8598], ["P", "9b", 0.0008, 0.7024, 0.1084], ["P", "9b", 0.042, 0.3714, 0.2773], ["O", "9b", 0.0144, 0.1975, 0.6737], ["O", "9b", 0.0065, 0.8318, 0.4325], ["O", "9b", 0.0007, 0.797, 0.1723], ["O", "9b", 0.0126, 0.8411, 0.7855], ["O", "9b", 0.1326, 0.6709, 0.7123], ["O", "9b", 0.1658, 0.4482, 0.2169], ["O", "9b", 0.1579, 0.4919, 0.9602], ["O", "9b", 0.1708, 0.4747, 0.5941]], "relaxed_in": "r²SCAN+U (U = 2.4 eV on Ni, 1.7 eV on Mn and 1 eV on Cr)", "starting_structure": "a calculated one from the Alexandria database"}, "ground_state": {"method": "r²SCAN+U", "program": "our DFT code", "energy_above_hull_meV_per_atom": 119, "magnetic_order": "ferrimagnetic", "kind_of_order_is_decided_in_this_method": false}, "notes_on_the_results": {"notes": ["By Löwdin's projections, Mn's d orbitals hold 4.91 electrons, and dxy + dx²−y² − (dxz + dyz)/2 − dz² is +0.02, with z along the axis of Vzz. These counts move charge from anions to cations, so they compare only between sites with like neighbours, and to about 0.03 electron. A positive imbalance makes Vzz more positive, but uneven p orbitals, which aren't counted, often outweigh it.", "The gradient at Ni1, Ni2 and Ni3 is less sure than the known error says. In our repeats of gradients over 0.3 × 10²¹ V/m² that passed our other checks, our DFT code's and VASP's sizes differed by over a quarter at 17 of 48 sites of Ni and 12 of 44 of Ir, against 4% of all others.", "Where the asymmetry is near 1, Vzz's sign and axis say little.", "The remaining notes are on the crystal's structure and ground state.", "The magnetic order is undecided, since the lowest states are too close to rank with confidence.", "The electrons with a U may settle in several states, and this is the lowest that a search found in this cell."]}, "run_times": {"this_property": ["Our DFT code, r²SCAN+U single point with electric field gradients, 2 runs (36 atoms, spin-polarised): 69 s (5×5×5 k-mesh) and 3.1 min (324 k-points) on 16 vCPUs (AMD EPYC).", "Our DFT code, r²SCAN+U single point (36 atoms, 6×6×6 k-mesh, spin-polarised): 2.6 min on 16 vCPUs (AMD EPYC).", "Together these used 1.8 vCPU-hours."]}}